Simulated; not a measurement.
{"series": "Core levels after adsorption of ZrCp(NMe2)3 on hydroxylated HfO₂", "what_changes": "its form and face", "about": "These values are gathered from the members' own records, and the series may have further members that aren't given here. A pair of members is compared in the methods that have both. The methods disagree on it if two put it in opposite orders, each by more than any stated margin, and it's otherwise too close to tell if one is within that margin. Signs are counted likewise. A percentage is null where the mean size is within the margin. Agreement between methods doesn't show that they're right.", "quantities": [{"quantity": "Zr 3d5/2 binding energy from the clean face's vacuum level, in eV", "methods_and_checks": ["Plane-wave PAW DFT in VASP 6.6.1, as the difference of total energies with and without a core hole, corrected on a surface for the hole's periodic images. Each functional takes the same structure, which r²SCAN+rVV10 in our DFT code relaxed, mostly from a learned potential's proposal. Each element's binding energies are tied to one measured line, so the functionals' agreement on their size shows little, and it's their changes between members that test them. The runs have a frozen core, and on our test molecules r²SCAN's 2p shifts of Al, Si, P and S were on average 6 to 7% larger than all-electron PySCF's, by up to 0.6 eV, and some metals' were off by as large a share or more. A small shift whose initial- and final-state parts nearly cancel can be off by a larger one. A member with unlike atoms of an element gives the sort that its note names. Unless the quantity names an element, that atom can be of another element from one member to the next, as the one that binds comes first. Outside metals each face has its own zero, its vacuum level, so a change of binding energy between faces includes that of their potentials, and spectra wouldn't show it as it stands. Members can differ in their site and coverage, and their own records have the known errors."], "members": [{"member": "hydroxylated monoclinic HfO₂(-111), with 2.3 terminal OH and 2.3 bridging OH per nm²", "note": "3d5/2 of Zr in ZrCp(NMe2)3, bonded to 3 N and 5 C; its sort is unchecked against measurements", "r²SCAN": 186.18, "HSE06": 186.13, "PBEsol": 185.88}, {"member": "amorphous HfO₂ with 6.7 OH per nm²", "note": "3d5/2 of Zr in ZrCp(NMe2)3, bonded to 3 N and 5 C, and to O of the surface; its sort is unchecked against measurements", "r²SCAN": 185.3, "HSE06": 185.29, "PBEsol": 184.96}], "agreement": {"margin": 0.1, "all methods": {"on_each_member's_sign": {"agree": 2, "disagree": 0}, "on_each_pair's_order": {"agree": 1, "disagree": 0}}, "HSE06 against r²SCAN": {"on_each_member's_sign": {"agree": 2, "disagree": 0}, "on_each_pair's_order": {"agree": 1, "disagree": 0}, "mean_difference": -0.03, "mean_absolute_difference_as_percent_of_the_mean_size": 0.0, "mean_absolute_difference_in_changes_between_members_as_percent_of_their_mean_size": 4.5}, "PBEsol against r²SCAN": {"on_each_member's_sign": {"agree": 2, "disagree": 0}, "on_each_pair's_order": {"agree": 1, "disagree": 0}, "mean_difference": -0.32, "mean_absolute_difference_as_percent_of_the_mean_size": 0.2, "mean_absolute_difference_in_changes_between_members_as_percent_of_their_mean_size": 4.5}}}, {"quantity": "shift from free ZrCp(NMe2)3's Zr bonded to 3 N and 5 C, in eV", "methods_and_checks": ["Plane-wave PAW DFT in VASP 6.6.1, as the difference of total energies with and without a core hole, corrected on a surface for the hole's periodic images. Each functional takes the same structure, which r²SCAN+rVV10 in our DFT code relaxed, mostly from a learned potential's proposal. Each element's binding energies are tied to one measured line, so the functionals' agreement on their size shows little, and it's their changes between members that test them. The runs have a frozen core, and on our test molecules r²SCAN's 2p shifts of Al, Si, P and S were on average 6 to 7% larger than all-electron PySCF's, by up to 0.6 eV, and some metals' were off by as large a share or more. A small shift whose initial- and final-state parts nearly cancel can be off by a larger one. A member with unlike atoms of an element gives the sort that its note names. Unless the quantity names an element, that atom can be of another element from one member to the next, as the one that binds comes first. Outside metals each face has its own zero, its vacuum level, so a change of binding energy between faces includes that of their potentials, and spectra wouldn't show it as it stands. Members can differ in their site and coverage, and their own records have the known errors."], "members": [{"member": "hydroxylated monoclinic HfO₂(-111), with 2.3 terminal OH and 2.3 bridging OH per nm²", "note": "3d5/2 of Zr in ZrCp(NMe2)3, bonded to 3 N and 5 C; counted from free ZrCp(NMe2)3's Zr bonded to 3 N and 5 C; its sort is unchecked against measurements", "r²SCAN": 0.72, "HSE06": 0.73, "PBEsol": 0.69}, {"member": "amorphous HfO₂ with 6.7 OH per nm²", "note": "3d5/2 of Zr in ZrCp(NMe2)3, bonded to 3 N and 5 C, and to O of the surface; counted from free ZrCp(NMe2)3's Zr bonded to 3 N and 5 C; its sort is unchecked against measurements", "r²SCAN": -0.16, "HSE06": -0.1}]}, {"quantity": "N 1s binding energy from the clean face's vacuum level, in eV", "methods_and_checks": ["Plane-wave PAW DFT in VASP 6.6.1, as the difference of total energies with and without a core hole, corrected on a surface for the hole's periodic images. Each functional takes the same structure, which r²SCAN+rVV10 in our DFT code relaxed, mostly from a learned potential's proposal. Each element's binding energies are tied to one measured line, so the functionals' agreement on their size shows little, and it's their changes between members that test them. The runs have a frozen core, and on our test molecules r²SCAN's 2p shifts of Al, Si, P and S were on average 6 to 7% larger than all-electron PySCF's, by up to 0.6 eV, and some metals' were off by as large a share or more. A small shift whose initial- and final-state parts nearly cancel can be off by a larger one. A member with unlike atoms of an element gives the sort that its note names. Unless the quantity names an element, that atom can be of another element from one member to the next, as the one that binds comes first. Outside metals each face has its own zero, its vacuum level, so a change of binding energy between faces includes that of their potentials, and spectra wouldn't show it as it stands. Members can differ in their site and coverage, and their own records have the known errors."], "members": [{"member": "hydroxylated monoclinic HfO₂(-111), with 2.3 terminal OH and 2.3 bridging OH per nm²", "note": "1s of N in ZrCp(NMe2)3, bonded to 2 C and Zr, and to Hf of the surface; its sort is unchecked against measurements", "r²SCAN": 403.09, "HSE06": 403.2, "PBEsol": 403.22}, {"member": "amorphous HfO₂ with 6.7 OH per nm²", "note": "1s of N in ZrCp(NMe2)3, bonded to 2 C and Zr, and to Hf of the surface; its sort is unchecked against measurements", "r²SCAN": 402.56, "HSE06": 402.67, "PBEsol": 402.69}], "agreement": {"margin": 0.1, "all methods": {"on_each_member's_sign": {"agree": 2, "disagree": 0}, "on_each_pair's_order": {"agree": 1, "disagree": 0}}, "HSE06 against r²SCAN": {"on_each_member's_sign": {"agree": 2, "disagree": 0}, "on_each_pair's_order": {"agree": 1, "disagree": 0}, "mean_difference": 0.11, "mean_absolute_difference_as_percent_of_the_mean_size": 0.0, "mean_absolute_difference_in_changes_between_members_as_percent_of_their_mean_size": 0.0}, "PBEsol against r²SCAN": {"on_each_member's_sign": {"agree": 2, "disagree": 0}, "on_each_pair's_order": {"agree": 1, "disagree": 0}, "mean_difference": 0.13, "mean_absolute_difference_as_percent_of_the_mean_size": 0.0, "mean_absolute_difference_in_changes_between_members_as_percent_of_their_mean_size": 0.0}}}, {"quantity": "shift from free ZrCp(NMe2)3's N bonded to 2 C and Zr, in eV", "methods_and_checks": ["Plane-wave PAW DFT in VASP 6.6.1, as the difference of total energies with and without a core hole, corrected on a surface for the hole's periodic images. Each functional takes the same structure, which r²SCAN+rVV10 in our DFT code relaxed, mostly from a learned potential's proposal. Each element's binding energies are tied to one measured line, so the functionals' agreement on their size shows little, and it's their changes between members that test them. The runs have a frozen core, and on our test molecules r²SCAN's 2p shifts of Al, Si, P and S were on average 6 to 7% larger than all-electron PySCF's, by up to 0.6 eV, and some metals' were off by as large a share or more. A small shift whose initial- and final-state parts nearly cancel can be off by a larger one. A member with unlike atoms of an element gives the sort that its note names. Unless the quantity names an element, that atom can be of another element from one member to the next, as the one that binds comes first. Outside metals each face has its own zero, its vacuum level, so a change of binding energy between faces includes that of their potentials, and spectra wouldn't show it as it stands. Members can differ in their site and coverage, and their own records have the known errors."], "members": [{"member": "hydroxylated monoclinic HfO₂(-111), with 2.3 terminal OH and 2.3 bridging OH per nm²", "note": "1s of N in ZrCp(NMe2)3, bonded to 2 C and Zr, and to Hf of the surface; counted from free ZrCp(NMe2)3's N bonded to 2 C and Zr (the mean of 3 such atoms, at 402.79 eV in r²SCAN, which lie from 402.59 to 402.92); its sort is unchecked against measurements", "HSE06": 0.39}, {"member": "amorphous HfO₂ with 6.7 OH per nm²", "note": "1s of N in ZrCp(NMe2)3, bonded to 2 C and Zr, and to Hf of the surface; counted from free ZrCp(NMe2)3's N bonded to 2 C and Zr (the mean of 3 such atoms, at 402.79 eV in r²SCAN, which lie from 402.59 to 402.92); its sort is unchecked against measurements", "HSE06": -0.14}]}, {"quantity": "C 1s binding energy from the clean face's vacuum level, in eV", "methods_and_checks": ["Plane-wave PAW DFT in VASP 6.6.1, as the difference of total energies with and without a core hole, corrected on a surface for the hole's periodic images. Each functional takes the same structure, which r²SCAN+rVV10 in our DFT code relaxed, mostly from a learned potential's proposal. Each element's binding energies are tied to one measured line, so the functionals' agreement on their size shows little, and it's their changes between members that test them. The runs have a frozen core, and on our test molecules r²SCAN's 2p shifts of Al, Si, P and S were on average 6 to 7% larger than all-electron PySCF's, by up to 0.6 eV, and some metals' were off by as large a share or more. A small shift whose initial- and final-state parts nearly cancel can be off by a larger one. A member with unlike atoms of an element gives the sort that its note names. Unless the quantity names an element, that atom can be of another element from one member to the next, as the one that binds comes first. Outside metals each face has its own zero, its vacuum level, so a change of binding energy between faces includes that of their potentials, and spectra wouldn't show it as it stands. Members can differ in their site and coverage, and their own records have the known errors."], "members": [{"member": "hydroxylated monoclinic HfO₂(-111), with 2.3 terminal OH and 2.3 bridging OH per nm²", "note": "1s of C in ZrCp(NMe2)3, bonded to 3 H and N; its sort is unchecked against measurements", "r²SCAN": 290.87, "HSE06": 290.89, "PBEsol": 290.82}, {"member": "amorphous HfO₂ with 6.7 OH per nm²", "note": "1s of C in ZrCp(NMe2)3, bonded to 3 H and N; its sort is unchecked against measurements", "r²SCAN": 290.04, "HSE06": 290.07, "PBEsol": 290.0}], "agreement": {"margin": 0.1, "all methods": {"on_each_member's_sign": {"agree": 2, "disagree": 0}, "on_each_pair's_order": {"agree": 1, "disagree": 0}}, "HSE06 against r²SCAN": {"on_each_member's_sign": {"agree": 2, "disagree": 0}, "on_each_pair's_order": {"agree": 1, "disagree": 0}, "mean_difference": 0.025, "mean_absolute_difference_as_percent_of_the_mean_size": 0.0, "mean_absolute_difference_in_changes_between_members_as_percent_of_their_mean_size": 1.2}, "PBEsol against r²SCAN": {"on_each_member's_sign": {"agree": 2, "disagree": 0}, "on_each_pair's_order": {"agree": 1, "disagree": 0}, "mean_difference": -0.045, "mean_absolute_difference_as_percent_of_the_mean_size": 0.0, "mean_absolute_difference_in_changes_between_members_as_percent_of_their_mean_size": 1.2}}}, {"quantity": "shift from free ZrCp(NMe2)3's C bonded to 3 H and N, in eV", "methods_and_checks": ["Plane-wave PAW DFT in VASP 6.6.1, as the difference of total energies with and without a core hole, corrected on a surface for the hole's periodic images. Each functional takes the same structure, which r²SCAN+rVV10 in our DFT code relaxed, mostly from a learned potential's proposal. Each element's binding energies are tied to one measured line, so the functionals' agreement on their size shows little, and it's their changes between members that test them. The runs have a frozen core, and on our test molecules r²SCAN's 2p shifts of Al, Si, P and S were on average 6 to 7% larger than all-electron PySCF's, by up to 0.6 eV, and some metals' were off by as large a share or more. A small shift whose initial- and final-state parts nearly cancel can be off by a larger one. A member with unlike atoms of an element gives the sort that its note names. Unless the quantity names an element, that atom can be of another element from one member to the next, as the one that binds comes first. Outside metals each face has its own zero, its vacuum level, so a change of binding energy between faces includes that of their potentials, and spectra wouldn't show it as it stands. Members can differ in their site and coverage, and their own records have the known errors."], "members": [{"member": "hydroxylated monoclinic HfO₂(-111), with 2.3 terminal OH and 2.3 bridging OH per nm²", "note": "1s of C in ZrCp(NMe2)3, bonded to 3 H and N; counted from free ZrCp(NMe2)3's C bonded to 3 H and N; its sort is unchecked against measurements", "r²SCAN": 0.06, "HSE06": 0.09, "PBEsol": 0.02}, {"member": "amorphous HfO₂ with 6.7 OH per nm²", "note": "1s of C in ZrCp(NMe2)3, bonded to 3 H and N; counted from free ZrCp(NMe2)3's C bonded to 3 H and N; its sort is unchecked against measurements", "r²SCAN": -0.77, "HSE06": -0.73, "PBEsol": -0.8}], "agreement": {"margin": 0.1, "all methods": {"on_each_member's_sign": {"agree": 1, "disagree": 0, "too_close_to_tell": 1}, "on_each_pair's_order": {"agree": 1, "disagree": 0}}, "HSE06 against r²SCAN": {"on_each_member's_sign": {"agree": 1, "disagree": 0, "too_close_to_tell": 1}, "on_each_pair's_order": {"agree": 1, "disagree": 0}, "mean_difference": 0.035, "mean_absolute_difference_as_percent_of_the_mean_size": 8.4, "mean_absolute_difference_in_changes_between_members_as_percent_of_their_mean_size": 1.2}, "PBEsol against r²SCAN": {"on_each_member's_sign": {"agree": 1, "disagree": 0, "too_close_to_tell": 1}, "on_each_pair's_order": {"agree": 1, "disagree": 0}, "mean_difference": -0.035, "mean_absolute_difference_as_percent_of_the_mean_size": 8.4, "mean_absolute_difference_in_changes_between_members_as_percent_of_their_mean_size": 1.2}}}, {"quantity": "shift from free ZrCp(NMe2)3's C bonded to H, 2 C and Zr, in eV", "methods_and_checks": ["Plane-wave PAW DFT in VASP 6.6.1, as the difference of total energies with and without a core hole, corrected on a surface for the hole's periodic images. Each functional takes the same structure, which r²SCAN+rVV10 in our DFT code relaxed, mostly from a learned potential's proposal. Each element's binding energies are tied to one measured line, so the functionals' agreement on their size shows little, and it's their changes between members that test them. The runs have a frozen core, and on our test molecules r²SCAN's 2p shifts of Al, Si, P and S were on average 6 to 7% larger than all-electron PySCF's, by up to 0.6 eV, and some metals' were off by as large a share or more. A small shift whose initial- and final-state parts nearly cancel can be off by a larger one. A member with unlike atoms of an element gives the sort that its note names. Unless the quantity names an element, that atom can be of another element from one member to the next, as the one that binds comes first. Outside metals each face has its own zero, its vacuum level, so a change of binding energy between faces includes that of their potentials, and spectra wouldn't show it as it stands. Members can differ in their site and coverage, and their own records have the known errors."], "members": [{"member": "hydroxylated monoclinic HfO₂(-111), with 2.3 terminal OH and 2.3 bridging OH per nm²", "note": "1s of C in ZrCp(NMe2)3, bonded to H, 2 C and Zr; counted from free ZrCp(NMe2)3's C bonded to H, 2 C and Zr; its sort is unchecked against measurements", "r²SCAN": 0.16, "HSE06": 0.18, "PBEsol": 0.13}, {"member": "amorphous HfO₂ with 6.7 OH per nm²", "note": "1s of C in ZrCp(NMe2)3, bonded to H, 2 C and Zr; counted from free ZrCp(NMe2)3's C bonded to H, 2 C and Zr; its sort is unchecked against measurements", "r²SCAN": -0.5, "HSE06": -0.48, "PBEsol": -0.54}], "agreement": {"margin": 0.1, "all methods": {"on_each_member's_sign": {"agree": 2, "disagree": 0}, "on_each_pair's_order": {"agree": 1, "disagree": 0}}, "HSE06 against r²SCAN": {"on_each_member's_sign": {"agree": 2, "disagree": 0}, "on_each_pair's_order": {"agree": 1, "disagree": 0}, "mean_difference": 0.02, "mean_absolute_difference_as_percent_of_the_mean_size": 6.1, "mean_absolute_difference_in_changes_between_members_as_percent_of_their_mean_size": 0.0}, "PBEsol against r²SCAN": {"on_each_member's_sign": {"agree": 2, "disagree": 0}, "on_each_pair's_order": {"agree": 1, "disagree": 0}, "mean_difference": -0.035, "mean_absolute_difference_as_percent_of_the_mean_size": 10.6, "mean_absolute_difference_in_changes_between_members_as_percent_of_their_mean_size": 1.5}}}, {"quantity": "shift from the substrate's own line, of a surface atom that the species has changed, in eV", "methods_and_checks": ["Plane-wave PAW DFT in VASP 6.6.1, as the difference of total energies with and without a core hole, corrected on a surface for the hole's periodic images. Each functional takes the same structure, which r²SCAN+rVV10 in our DFT code relaxed, mostly from a learned potential's proposal. Each element's binding energies are tied to one measured line, so the functionals' agreement on their size shows little, and it's their changes between members that test them. The runs have a frozen core, and on our test molecules r²SCAN's 2p shifts of Al, Si, P and S were on average 6 to 7% larger than all-electron PySCF's, by up to 0.6 eV, and some metals' were off by as large a share or more. A small shift whose initial- and final-state parts nearly cancel can be off by a larger one. A member with unlike atoms of an element gives the sort that its note names. Unless the quantity names an element, that atom can be of another element from one member to the next, as the one that binds comes first. Outside metals each face has its own zero, its vacuum level, so a change of binding energy between faces includes that of their potentials, and spectra wouldn't show it as it stands. Members can differ in their site and coverage, and their own records have the known errors."], "members": [{"member": "hydroxylated monoclinic HfO₂(-111), with 2.3 terminal OH and 2.3 bridging OH per nm²", "note": "4f7/2 of surface Hf bonded to 6 O, and to N of the species; its sort is unchecked against measurements", "r²SCAN": 0.09, "HSE06": 0.12, "PBEsol": 0.07}, {"member": "amorphous HfO₂ with 6.7 OH per nm²", "note": "4f7/2 of surface Hf bonded to 6 O, and to N of the species; its sort is unchecked against measurements", "r²SCAN": 0.56, "HSE06": 0.62, "PBEsol": 0.49}], "agreement": {"margin": 0.1, "all methods": {"on_each_member's_sign": {"agree": 1, "disagree": 0, "too_close_to_tell": 1}, "on_each_pair's_order": {"agree": 1, "disagree": 0}}, "HSE06 against r²SCAN": {"on_each_member's_sign": {"agree": 1, "disagree": 0, "too_close_to_tell": 1}, "on_each_pair's_order": {"agree": 1, "disagree": 0}, "mean_difference": 0.045, "mean_absolute_difference_as_percent_of_the_mean_size": 13.8, "mean_absolute_difference_in_changes_between_members_as_percent_of_their_mean_size": 6.4}, "PBEsol against r²SCAN": {"on_each_member's_sign": {"agree": 1, "disagree": 0, "too_close_to_tell": 1}, "on_each_pair's_order": {"agree": 1, "disagree": 0}, "mean_difference": -0.045, "mean_absolute_difference_as_percent_of_the_mean_size": 13.8, "mean_absolute_difference_in_changes_between_members_as_percent_of_their_mean_size": 10.6}}}]}